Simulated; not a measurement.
{"formula": "In2Hf3S6", "space_group": "C2/m", "property": "relaxed structure and formation energy", "method": {"name": "r²SCAN", "program": "dft", "known_error": "On compounds other than oxides and halides in our tests, it missed measured formation enthalpies by 0.06 eV per atom and volumes by 1.6% on average. Its competing phases and elements may have used any of our builds. Put on one zero, their energies agreed within 0.13 meV per atom in nine of ten, but about one magnetic run in fifty ended in another state."}, "notes": ["A learned potential took the relaxation's first steps, and DFT finished it. No distortion of lower symmetry was looked for, except any that an order of spins or orbitals brings, so the crystal may be unstable against one.", "The values with spin–orbit coupling rest on a further run, with no atom moved. All the others leave it out.", "The hull is built from a list of measured and predicted phases of these elements, in the same method. Most of those were relaxed by a learned potential and then loosely by DFT, which in a few left the potential's cell as it was.", "In our tests the cohesive energies of 22 transition metals missed by 0.4 eV per atom on average, and a compound carries its elements' errors in proportion.", "The states at the Fermi level are averaged over about 0.1 eV.", "A label such as Hf1 counts that element's sites, in the structure's order.", "Our list of phases has no other structure of this formula, so none was compared."], "caution": "Some of these results are doubtful; see the notes after them.", "values": {"formation_energy_eV_per_atom": -1.422, "energy_above_hull_meV_per_atom": 54, "cohesive_energy_eV_per_atom": 5.2, "band_gap_eV": 0.0, "states_at_fermi_level_per_eV_per_atom": 0.33, "unenhanced_sommerfeld_coefficient_mJ_per_K2_per_mol_of_atoms": 0.78, "density_g_per_cm3": 5.71, "volume_Å3_per_atom": 25.31, "magnetic_order": "none", "formation_energy_with_spin_orbit_eV_per_atom": -1.418, "band_gap_with_spin_orbit_eV": 0.0, "states_at_fermi_level_with_spin_orbit_per_eV_per_atom": 0.33, "dimensions_of_bonding": 3, "is_polar": false, "nearest_neighbours_Å": {"Hf–S": 2.55, "In–S": 2.95}, "neighbours": {"In": "2 S at 2.95 Å and 2 In at 3.18 Å [2 more S at 3.55 Å]", "Hf1": "6 S at 2.55 Å [HfS₆ octahedron]", "Hf2": "6 S (4 at 2.55 and 2 at 2.56 Å) [HfS₆ octahedron]", "S1": "3 Hf at 2.55 Å", "S2": "3 Hf (2 at 2.55 and 1 at 2.56 Å) and 1 In at 2.95 Å"}, "shortest_distances_of_other_pairs_Å": {"Hf–Hf": 3.56}, "lowest_mixture_of_other_formulas": [{"formula": "HfS2", "space_group": "P-3m1", "share_of_atoms": 0.818, "formation_energy_eV_per_atom": -1.804, "structure_is_from": "the Materials Project"}, {"formula": "In", "share_of_atoms": 0.182}], "energy_above_that_mixture_meV_per_atom": 54}, "structure": {"cell": {"a": 6.203, "b": 10.811, "c": 9.348, "beta": 117.36}, "sites": [["In", "4g", 0, 0.2184, 0], ["Hf", "2c", 0, 0, 0.5], ["Hf", "4h", 0, 0.3352, 0.5], ["S", "4i", 0.2074, 0, 0.3195], ["S", "8j", 0.2888, 0.1667, 0.6783]], "relaxed_in": "r²SCAN", "before_relaxation": {"source": "a calculated one from the Alexandria database", "space_group": "C2/m", "cell": {"a": 6.212, "b": 10.761, "c": 8.176, "beta": 104.75}, "sites": [["In", "4g", 0, 0.1668, 0], ["Hf", "2c", 0, 0, 0.5], ["Hf", "4h", 0, 0.3327, 0.5], ["S", "4i", 0.2672, 0, 0.3082], ["S", "8j", 0.23, 0.1676, 0.6922]]}}, "notes_on_the_results": {"notes": ["The crystal's relaxation moved far from the starting structure.", "Through its 6 S, each Hf shares edges with 6 Hf. That count leaves out In.", "The formation energy is relative to tetragonal In, hcp Hf and orthorhombic S₈.", "No lower state came from starting with parallel or opposed spins."]}, "run_times": {"relaxation_and_ground_state": ["The learned potential PET-MAD, first guess at the structure, which DFT may not use (11 atoms): 12 s on 4 vCPUs (AMD EPYC).", "r²SCAN single point, 3 runs (11 atoms): from 8 s (120 k-points, light settings) to 19 s (45 k-points, spin-polarised) on 4 vCPUs, summing to 42 s.", "r²SCAN single point, 8 runs (spin-polarised, light settings): from 8 s to 27 s (both of those: 11 atoms, 120 k-points) on 16 vCPUs, summing to 1.7 min.", "r²SCAN relaxation, 3 runs (11 atoms): from 15 s (144 k-points, 5 steps) to 33 s (144 k-points, 14 steps) on 16 vCPUs (AMD EPYC), summing to 71 s.", "r²SCAN single point with band energies (11 atoms, 180 k-points, bands at 243 k-points): 20 s on 16 vCPUs (AMD EPYC).", "r²SCAN single point with density of states (11 atoms, 75 k-points, 600-point k-mesh for the density of states): 11 s on 16 vCPUs (AMD EPYC).", "r²SCAN+SOC single point with density of states (11 atoms, 75 k-points, 600-point k-mesh for the density of states): 51 s on 16 vCPUs (Intel Xeon).", "Together these used 72 vCPU-minutes."]}}